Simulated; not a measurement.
{"formula": "NiPd2Al3", "space_group": "P4/mmm", "property": "relaxed structure and formation energy", "method": {"name": "r²SCAN", "program": "dft", "known_error": "On alloys and other crystals with few anions or none in our tests, it missed measured formation enthalpies by 0.05 eV per atom and volumes by 1.5% on average. Its competing phases and elements may have used any of our builds. Put on one zero, their energies agreed within 0.13 meV per atom in nine of ten, but about one magnetic run in fifty ended in another state."}, "notes": ["A learned potential took the relaxation's first steps, and DFT finished it. No distortion of lower symmetry was looked for, except any that an order of spins or orbitals brings, so the crystal may be unstable against one.", "The hull is built from a list of measured and predicted phases of these elements, in the same method. Most of those were relaxed by a learned potential and then loosely by DFT, which in a few left the potential's cell as it was.", "In our tests the cohesive energies of 22 transition metals missed by 0.4 eV per atom on average, and a compound carries its elements' errors in proportion.", "The states at the Fermi level are averaged over about 0.1 eV.", "A label such as Al1 counts that element's sites, in the structure's order.", "The formation energy is relative to ferromagnetic fcc Ni, fcc Pd (ferromagnetic in r²SCAN, unlike the real metal; the moments lower that metal by about 10 meV per Pd atom) and fcc Al.", "Our list of phases has no other structure of this formula, so none was compared."], "values": {"formation_energy_eV_per_atom": -0.809, "energy_above_hull_meV_per_atom": 34, "cohesive_energy_eV_per_atom": 4.75, "band_gap_eV": 0.0, "states_at_fermi_level_per_eV_per_atom": 0.33, "unenhanced_sommerfeld_coefficient_mJ_per_K2_per_mol_of_atoms": 0.77, "density_g_per_cm3": 7.28, "volume_Å3_per_atom": 13.4, "magnetic_order": "none", "dimensions_of_bonding": 3, "is_polar": false, "nearest_neighbours_Å": {"Ni–Al": 2.51, "Pd–Al": 2.63}, "neighbours": {"Ni": "8 Al at 2.51 Å, 2 Pd at 2.97 Å and 4 Ni at 2.97 Å", "Pd": "8 Al (4 at 2.63 and 4 at 2.64 Å), 1 Ni at 2.97 Å and 4 Pd at 2.97 Å", "Al1": "8 Pd at 2.63 Å and 4 Al at 2.97 Å", "Al2": "4 Ni at 2.51 Å, 4 Pd at 2.64 Å and 5 Al (1 at 2.75 and 4 at 2.97 Å)"}, "lowest_mixture_of_other_formulas": [{"formula": "PdAl", "space_group": "P2_13", "share_of_atoms": 0.667, "formation_energy_eV_per_atom": -0.926, "structure_is_from": "the Materials Project"}, {"formula": "NiAl", "space_group": "Pm-3m", "share_of_atoms": 0.333, "formation_energy_eV_per_atom": -0.676, "structure_is_from": "the Materials Project"}], "energy_above_that_mixture_meV_per_atom": 34}, "structure": {"cell": {"a": 2.972, "c": 9.102}, "sites": [["Ni", "1a", 0, 0, 0], ["Pd", "2g", 0, 0, 0.3259], ["Al", "1d", 0.5, 0.5, 0.5], ["Al", "2h", 0.5, 0.5, 0.151]], "relaxed_in": "r²SCAN", "before_relaxation": {"source": "a calculated one from the Alexandria database", "space_group": "P4/mmm", "cell": {"a": 3.04, "c": 8.936}, "sites": [["Ni", "1a", 0, 0, 0], ["Pd", "2g", 0, 0, 0.3275], ["Al", "1d", 0.5, 0.5, 0.5], ["Al", "2h", 0.5, 0.5, 0.152]]}}, "notes_on_the_results": {"notes": ["No lower state came from starting with parallel or opposed spins."]}, "run_times": {"relaxation_and_ground_state": ["The learned potential PET-OMat, first guess at the structure, which DFT may not use (6 atoms): 9 s on 4 vCPUs (AMD EPYC).", "r²SCAN single point, 11 runs: from 6 s (6 atoms, 392 k-points, light settings) to 17 s (12 atoms, 200 k-points, spin-polarised, light settings) on 4 vCPUs (AMD EPYC), summing to 1.8 min.", "r²SCAN relaxation (6 atoms, 486 k-points, 6 steps): 9 s on 4 vCPUs (AMD EPYC).", "r²SCAN relaxation (6 atoms, 1,152 k-points, 6 steps): 7 s on 16 vCPUs (AMD EPYC).", "r²SCAN single point with band energies (6 atoms, 588 k-points, bands at 247 k-points): 11 s on 4 vCPUs (AMD EPYC).", "Together these used 11 vCPU-minutes."]}}